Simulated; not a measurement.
{"formula": "SrPt2B", "space_group": "P6_222", "property": "electric field gradients and quadrupole couplings", "method": {"name": "r²SCAN", "program": "dft", "known_error": "These runs use's own PAW data, which differ from the ground state's."}, "notes": ["The gradients are for atoms at rest. Vzz is the tensor's principal value of largest size. A coupling is the size of eQVzz/h, for the isotope's tabulated quadrupole moment Q (Stone, IAEA, INDC(NDS)-0833, 2021).", "Spin–orbit coupling is left out, which can move the gradients at and beside Pt. In our tests it moved some heavy elements' by next to nothing, and Bi's in Bi₂Se₃ by over half.", "We haven't compared a gradient at Pt with measurement, so the known error doesn't cover it."], "caution": "Some of these results are doubtful; see the notes after them.", "values": {"sites": {"Sr": {"Vzz_1e21_V_per_m2": -2.07, "asymmetry": 0.47, "isotope": "87Sr", "quadrupole_coupling_size_MHz": 15.3, "highest_NQR_line_MHz": 2.5}, "Pt": {"Vzz_1e21_V_per_m2": 25.8, "asymmetry": 0.96, "Vzz_axis": "at 77° to its shortest bond (to B)"}, "B": {"Vzz_1e21_V_per_m2": -1.02, "asymmetry": 0.61, "isotope": "11B", "quadrupole_coupling_size_MHz": 0.997, "highest_NQR_line_MHz": 0.529}}}, "structure": {"cell": {"a": 5.664, "c": 7.528}, "sites": [["Sr", "3c", 0.5, 0, 0], ["Pt", "6i", 0.1477, 0.2954, 0], ["B", "3d", 0.5, 0, 0.5]], "relaxed_in": "r²SCAN", "starting_structure": "a calculated one, made by putting other elements into a structure from the Materials Project or the Crystallography Open Database and relaxing it with the learned potential PET-OMat"}, "ground_state": {"method": "r²SCAN", "program": "dft", "energy_above_hull_meV_per_atom": 42, "magnetic_order": "none"}, "notes_on_the_results": {"notes": ["By Löwdin's projections in the DFT code, Pt's d orbitals hold 8.93 electrons, and dxy + dx²−y² − (dxz + dyz)/2 − dz² is −0.25, with z along the axis of Vzz. These counts move charge from anions to cations, so they compare only between sites with like neighbours, and to about 0.03 electron. A positive imbalance makes Vzz more positive, but uneven p orbitals, which aren't counted, often outweigh it.", "The gradient at Pt is what is left of large parts that cancel.", "At Sr and B, a coarser mesh of k-points may change the gradient by up to a quarter, or by 0.04 × 10²¹ V/m² where it is small.", "Where the asymmetry is near 1, Vzz's sign and axis say little."]}, "run_times": {"this_property": ["r²SCAN single point with electric field gradients (12 atoms, 1,089 k-points): 97 s on 4 vCPUs (Intel Xeon).", "r²SCAN single point with electric field gradients on a coarser k-mesh as a check (12 atoms, 567 k-points): 58 s on 4 vCPUs (Intel Xeon).", "r²SCAN single point (12 atoms, 567 k-points): 33 s on 4 vCPUs (AMD EPYC).", "Together these used 13 vCPU-minutes."]}}